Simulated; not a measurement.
{"formula": "La2YFe9", "space_group": "R-3m", "property": "magnetocrystalline anisotropy and orbital moments", "method": {"name": "r²SCAN with spin–orbit coupling, in the projected form, by second variation, summed by tetrahedra, without the spins' canting", "program": "dft", "known_error": "On 20 ferromagnetic metals in our tests, given their measured structures and orders, it had the measured easy direction for 16 and the anisotropy constant within a factor of two for 10, but another order can reverse its sign. r²SCAN has no unique form for spins that can tilt. On 60 random magnets with small cells, in the DFT code but with smearing, older PAW data and coarser k-meshes, the spin–orbit part in its multicollinear form, which we trust less, differed from the projected form's by a median of 21%, and had the other sign for 6."}, "notes": ["The anisotropy is for 0 K, and includes the dipolar energy. We haven't tested the orbital moments against measurements.", "An element's sites are numbered as they come in the structure.", "The remaining notes are on the crystal's structure and ground state.", "r²SCAN puts the magnetic metals Cr, Fe and Co too low in energy beside many of their compounds, so one that has been made can seem unstable, most of all where that element is among its competing phases.", "r²SCAN can give a metal moments that are too large, or that the real one lacks, and can choose the wrong order."], "values": {"anisotropy_constant_MJ_per_m3": -0.33, "anisotropy_energy_meV_per_magnetic_atom": -0.045, "easy_plane_at_right_angles_to": "c", "direction_is_clear_of_the_k_point_error": true, "field_that_turns_it_out_of_the_plane_T": 0.67, "spin_magnetisation_T": 1.22, "orbital_moments_μB": {"spins along c": {"La": -0.017, "Y": -0.013, "Fe1": 0.023, "Fe2": 0.035, "Fe3": 0.042}, "spins along a": {"La": -0.016, "Y": -0.006, "Fe1": 0.047, "Fe2": 0.047, "Fe3": 0.04}}}, "structure": {"cell": {"a": 5.217, "c": 25.087}, "sites": [["La", "6c", 0, 0, 0.1414], ["Y", "3a", 0, 0, 0], ["Fe", "3b", 0, 0, 0.5], ["Fe", "6c", 0, 0, 0.3326], ["Fe", "18h", 0.1634, 0.8366, 0.4114]], "relaxed_in": "r²SCAN", "starting_structure": "a calculated one from the Alexandria database"}, "ground_state": {"method": "r²SCAN", "program": "dft", "energy_above_hull_meV_per_atom": 109, "magnetic_order": "ferromagnetic"}, "notes_on_the_results": {"notes": ["Spin–orbit coupling is added to the collinear state by second variation. In r²SCAN the spin moments within atomic spheres are La −0.43, Y −0.37, Fe1 2.68, Fe2 2.77, Fe3 2.72 μB. The magnetic atoms are taken to be those of Fe1, Fe2 and Fe3.", "The spins lie in the plane at right angles to c. Along c they cost 0.045 meV per magnetic atom more, so K = −0.327 MJ/m³, to within about 0.105 from the k-points and how they are summed.", "In meV per magnetic atom, the energy along a less that along c is made of −0.091 from spin–orbit coupling in second variation with smearing, +0.029 from removing the smearing and +0.018 from the dipolar fields between the atoms (without a sample's shape). Half the change in each element's spin–orbit energy is La +0.028, Y −0.010, Fe −0.109. That splits what two elements cause together equally between them, and would add up to the first part if second order were exact.", "Orbital moments are means over a site's atoms, projected on orthogonalised (Löwdin) atomic orbitals, in second variation, and positive where parallel to the atom's spin.", "As a magnet it has no easy axis, and so no magnetic hardness.", "The dipolar part is summed over the spin density of the run without spin–orbit coupling. It leaves out each atom's field on itself, taking an atom to be all the points that lie nearest to it. With touching spheres as the atoms, it would be +0.020 meV per magnetic atom, in place of +0.018.", "In its projected form, r²SCAN sees the spin density only along the direction that is being tested, so a tilt of the spins away from that direction has no exchange field. Symmetry lets the spins cant when they lie along some of these directions. The projected form leaves out the energy of that canting, which can exceed the whole anisotropy, and reverse its sign.", "The finest k-mesh has 5,292 points. The directions' energies are summed on it by tetrahedra, which have no smearing but converge more slowly with the k-mesh. The density, the spin and orbital moments and the elements' shares have a Gaussian smearing of 0.1 eV. The PAW data and the cutoff, of 561 eV, are the defaults of the DFT code."]}, "run_times": {"this_property": ["r²SCAN single point (12 atoms, 196 k-points, spin-polarised): 45 s on 4 vCPUs (Intel Xeon).", "NumPy and SciPy, dipolar sum over the spin density: 15 s on 4 vCPUs (Intel Xeon).", "r²SCAN single point with force-theorem magnetic anisotropy, continued from the converged state, 2 runs (12 atoms, 196 k-points, spin-polarised): 13 min (1,568-point k-mesh for the non-self-consistent bands) and 20 min (5,292-point k-mesh for the non-self-consistent bands) on 4 vCPUs (Intel Xeon).", "Together these used 2.3 vCPU-hours."]}}